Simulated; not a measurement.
{"formula": "C17H16F2O2", "space_group": "P-1", "property": "relaxed structure and formation energy", "method": {"name": "r²SCAN+rVV10", "program": "dft", "known_error": "On molecular and organic crystals with hydrogen in our tests, none with a Hubbard U, it put 14 formation energies 0.1 eV per atom below their measured enthalpies, and made volumes 5% too small, on average. Its competing phases and elements may have used any of our builds. Put on one zero, their energies agreed within 0.13 meV per atom in nine of ten, but about one magnetic run in fifty ended in another state."}, "notes": ["The hull is built from a list of measured and predicted phases of these elements, in the same method. Most of those were relaxed by a learned potential and then loosely by DFT, which in a few left the potential's cell as it was.", "The formation energy leaves out zero-point energy, which matters with so much hydrogen.", "The cohesive energy is relative to free atoms, and not to free molecules.", "An organic compound can lie far above the hull and still keep, since its bonds change only over high barriers.", "The groups are judged by their atoms' distances, and leave out bonds to metals.", "A label such as C1 counts that element's sites, in the structure's order.", "The formation energy is relative to graphite, H₂ molecules, O₂ molecules and F₂ molecules.", "Our list of phases has no other structure of this formula, so none was compared.", "In a crystal of molecules, the gap in r²SCAN+rVV10 was typically 35 to 45% narrower than by G₀W₀ in our tests."], "caution": "Some of these results are doubtful; see the notes after them.", "structure": {"cell": {"a": 5.926, "b": 10.258, "c": 11.963, "alpha": 80.61, "beta": 85.01, "gamma": 74.03}, "sites": [["C", "2i", 0.0226, 0.2179, 0.0841], ["C", "2i", 0.0181, 0.6183, 0.1529], ["C", "2i", 0.0622, 0.1164, 0.178], ["C", "2i", 0.0608, 0.5064, 0.2385], ["C", "2i", 0.0842, 0.9701, 0.8014], ["C", "2i", 0.1577, 0.7654, -0.0105], ["C", "2i", 0.2036, 0.6528, 0.0853], ["C", "2i", 0.2633, 0.9607, 0.8716], ["C", "2i", 0.2945, 0.8741, 0.4796], ["C", "2i", 0.2883, 0.4252, 0.2587], ["C", "2i", 0.2942, 0.8584, 0.9642], ["C", "2i", 0.3357, 0.3073, 0.3533], ["C", "2i", 0.4096, 0.3477, 0.4596], ["C", "2i", 0.4323, 0.5725, 0.1069], ["C", "2i", 0.4732, 0.46, 0.1913], ["C", "2i", 0.4689, 0.7277, 0.3373], ["C", "2i", 0.4826, 0.2265, 0.5532], ["H", "2i", 0.0844, 0.5196, 0.7094], ["H", "2i", 0.1135, 0.061, 0.4478], ["H", "2i", 0.1306, 0.2894, 0.0689], ["H", "2i", 0.16, 0.3194, 0.8613], ["H", "2i", 0.1997, 0.1058, 0.2353], ["H", "2i", 0.1783, 0.271, 0.3745], ["H", "2i", 0.2633, 0.4253, 0.4923], ["H", "2i", 0.327, 0.6771, 0.3517], ["H", "2i", 0.3456, 0.1722, 0.5717], ["H", "2i", 0.3732, 1.0307, 0.856], ["H", "2i", 0.3486, 0.6032, 0.7955], ["H", "2i", 0.3738, 0.3445, 0.6914], ["H", "2i", 0.4193, 0.8141, 0.2697], ["H", "2i", 0.4216, 0.4046, 0.9459], ["H", "2i", 0.4445, 0.6053, 0.5625], ["H", "2i", 0.4755, 0.2224, 0.326], ["O", "2i", 0.1358, 0.8383, 0.5394], ["O", "2i", 0.2782, 1.0012, 0.4335], ["F", "2i", 0.0538, 0.0677, 0.7095], ["F", "2i", 0.4653, 0.8511, 0.0344]], "relaxed_in": "r²SCAN+rVV10", "before_relaxation": {"source": "a measured one from the Crystallography Open Database", "space_group": "P-1", "cell": {"a": 6.005, "b": 10.551, "c": 12.503, "alpha": 80.57, "beta": 87.32, "gamma": 73.91}, "sites": [["C", "2i", 0.0059, 0.2374, 0.0717], ["C", "2i", 0.0314, 0.6052, 0.1611], ["C", "2i", 0.0402, 0.1357, 0.158], ["C", "2i", 0.0668, 0.5001, 0.2456], ["C", "2i", 0.0968, 0.9483, 0.8307], ["C", "2i", 0.1682, 0.7441, 0.0054], ["C", "2i", 0.2119, 0.632, 0.0975], ["C", "2i", 0.2661, 0.936, 0.9032], ["C", "2i", 0.287, 0.8737, 0.4737], ["C", "2i", 0.2894, 0.4167, 0.2683], ["C", "2i", 0.2963, 0.8356, 0.9867], ["C", "2i", 0.3372, 0.3021, 0.3615], ["C", "2i", 0.4168, 0.3413, 0.4618], ["C", "2i", 0.4338, 0.5481, 0.1209], ["C", "2i", 0.4696, 0.4422, 0.203], ["C", "2i", 0.4733, 0.7316, 0.3432], ["C", "2i", 0.4925, 0.2242, 0.5546], ["H", "2i", 0.0675, 0.516, 0.7092], ["H", "2i", 0.0887, 0.0601, 0.4341], ["H", "2i", 0.1063, 0.2998, 0.0638], ["H", "2i", 0.1296, 0.3364, 0.8545], ["H", "2i", 0.1661, 0.123, 0.2115], ["H", "2i", 0.1928, 0.2733, 0.3791], ["H", "2i", 0.2857, 0.411, 0.4877], ["H", "2i", 0.3453, 0.6871, 0.3555], ["H", "2i", 0.3638, 0.1803, 0.5668], ["H", "2i", 0.365, 0.9992, 0.8945], ["H", "2i", 0.3703, 0.6184, 0.7835], ["H", "2i", 0.382, 0.3335, 0.6774], ["H", "2i", 0.4289, 0.8096, 0.2835], ["H", "2i", 0.4311, 0.4341, 0.9227], ["H", "2i", 0.4489, 0.6208, 0.5584], ["H", "2i", 0.4618, 0.2263, 0.3391], ["O", "2i", 0.1381, 0.8378, 0.5322], ["O", "2i", 0.2614, 0.9946, 0.4293], ["F", "2i", 0.0613, 0.0494, 0.745], ["F", "2i", 0.4623, 0.8254, 0.0606]]}}, "values": {"formation_energy_eV_per_atom": -0.281, "energy_above_hull_meV_per_atom": 174, "cohesive_energy_eV_per_atom": 5.04, "band_gap_eV": 3.76, "gap_is_direct": false, "least_direct_gap_eV": 3.79, "density_g_per_cm3": 1.4, "volume_Å3_per_atom": 9.31, "magnetic_order": "none", "covalent_groups_of_non_metals_per_formula_unit": {"C17H16F2O2": 1}, "dimensions_of_bonding": 0, "is_polar": false, "nearest_neighbours_Å": {"H–O": 1.02, "C–H": 1.08, "C–O": 1.23, "C–F": 1.35, "C–C": 1.38}, "neighbours": {"C1, C2, C3, C4, C8, C14 and C15": "1 H at 1.08 to 1.09 Å and 2 C at 1.38 to 1.40 Å (C–C–C 117 to 122°)", "C5 and C11": "1 F at 1.35 Å and 2 C at 1.38 to 1.39 Å", "C6, C7 and C10": "3 C at 1.39 to 1.50 Å", "C9": "2 O at 1.23 and 1.31 Å (123° apart) and 1 C at 1.50 Å", "C12 and C13": "2 H at 1.09 to 1.10 Å (107 to 108° apart) and 2 C at 1.50 to 1.53 Å (C–C–C 112 to 113°)", "C16": "3 H at 1.09 Å and 1 C at 1.54 Å", "C17": "1 H at 1.09 Å and 3 C (1 at 1.50, 1 at 1.52 and 1 at 1.54 Å)", "H1, H3, H4, H5, H6, H7, H8, H9, H10, H11, H12, H13, H14, H15 and H16": "1 C at 1.08 to 1.10 Å", "H2": "1 O at 1.02 Å, facing 1 O at 1.56 Å (O–H···O 175°)", "O1": "1 C at 1.23 Å", "O2": "1 H at 1.02 Å and 1 C at 1.31 Å", "F1 and F2": "1 C at 1.35 Å"}, "lowest_mixture_of_other_formulas": [{"formula": "C", "share_of_atoms": 0.392}, {"formula": "CH4", "space_group": "I-43m", "share_of_atoms": 0.338, "formation_energy_eV_per_atom": -0.258, "structure_is_from": "the Materials Project"}, {"formula": "(H3O)F", "space_group": "Pnma", "share_of_atoms": 0.27, "formation_energy_eV_per_atom": -1.363, "structure_is_from": "the Materials Project"}], "energy_above_that_mixture_meV_per_atom": 174}, "measured": ["Measured at 293 K: a = 6.005 Å, b = 10.551 Å, c = 12.503 Å, α = 80.57°, β = 87.32° and γ = 73.91° (Bulej et al., Zeitschrift für Kristallographie - New Crystal Structures 219, 297, 2004; COD 8100130). The relaxed volume is 8.2% smaller. In the measured cell, the relaxed fractional coordinates put the farthest atom 0.55 Å from its measured place. One C atom's 2 nearest C in the measured crystal lie at a mean of 1.36 Å, and in the relaxed one the same atoms lie at a mean of 1.39 Å. Either the calculation or the measurement may be at fault, since published coordinates are often much less sure than the cell."], "notes_on_the_results": {"notes": ["DFT reaches this structure both by itself and after a learned potential has taken the relaxation's first steps. No distortion of lower symmetry was looked for, except any that an order of spins or orbitals brings, so the crystal may be unstable against one.", "The crystal's relaxation moved far from the starting structure.", "Its volume ends 8% smaller than in the measured structure from which it began. The calculation leaves out thermal and zero-point expansion.", "The strongest bonds, judged by their lengths, form separate C₁₇H₁₆O₂F₂ groups, and the shortest contact between those is H–O at 1.56 Å. Between atoms other than H it is O–O at 2.58 Å.", "No moments survive from a start with parallel spins.", "The band gap is indirect, from the zone-boundary point k = (0, 0.5, 0.5) to the zone-boundary point k = (0.5, 0, 0.5). The least direct gap lies at the zone-boundary point k = (0.5, 0, 0.5). Here k is in the reciprocal axes of the conventional cell."]}, "run_times": {"relaxation_and_ground_state": ["The learned potential PET-MAD, first guess at the structure, which DFT may not use (74 atoms): 49 s on 4 vCPUs (AMD EPYC).", "r²SCAN+rVV10 single point, 2 runs (74 atoms, 16 k-points, spin-polarised): 12 to 15 s each on 16 vCPUs (AMD EPYC).", "r²SCAN+rVV10 relaxation, 4 runs (74 atoms): from 16 s (12 k-points, 8 steps) to 39 s (12 k-points, 11 steps) on 16 vCPUs, summing to 2.0 min.", "r²SCAN+rVV10 single point with band energies, 3 runs (74 atoms, 16 k-points): from 10 s (bands at 15 k-points) to 24 s (bands at 90 k-points) on 16 vCPUs (AMD EPYC), summing to 50 s.", "Together these used 56 vCPU-minutes."]}}